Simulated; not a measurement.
{"series": "Wet etching by NH₂OH, by its O, with 3 further water molecules: Si(OH)₃ bound to SiH₃ through a bridge", "what_changes": "the bridge", "about": "These values are gathered from the members' own records, and the series may have further members that aren't given here. A pair of members is compared in the methods that have both. The methods disagree on it if two put it in opposite orders, each by more than any stated margin, and it's otherwise too close to tell if one is within that margin. Signs are counted likewise. A percentage is null where the mean size is within the margin. Agreement between methods doesn't show that they're right.", "quantities": [{"quantity": "the free-energy barrier at 25 °C, in kJ/mol, as the largest rise from the separate reactants, their complex or an intermediate", "methods_and_checks": ["Each cluster is a free molecule, whose name gives the bond that breaks after a dash, or as atoms 1 and 2 of its SMILES, and one step's rate isn't a film's etch rate. The functionals' values are def2-TZVPD single points by PySCF 2.15.1, in SMD water unless another continuum is named, on B3LYP-D4's structures, which a learned potential proposed, and with B3LYP-D4's vibrations. Any CCSD(T) is Psi4 1.11's DLPNO, with MP2's correction to the basis limit and ωB97M-V's solvation. The separate reactants are the cluster alone, and the etchant with its waters, each at 1 mol/L but for water, which is pure. Every method's barrier is along the path whose top is the lowest found by ωB97M-V, though it may start from a minimum beside that path, and every method's highest free energy is on that same path, which needn't be the lowest by the other methods. These calculations missed their check against measurements. ωB97M-V's barriers are 13 kJ/mol (17%) off on average for molecules in water, and order 49 of 53 clearly different pairs rightly, but its differences are about as far off as the measured ones are large. Against films' etch rates it's 27 kJ/mol (30%) off for Si, Ge and their compounds, and 44 (54%) too low for metals' oxides. It orders only 24 of 35 clear pairs of films rightly, and wrongly makes nitride faster than silica in dilute HF, and Ge slower than Si in H₂O₂."], "members": [{"member": "Si(OH)₃–OSiH₃", "note": "Associative.", "ωB97M-V": 86.7, "PBE0-D3(BJ)": 86.4, "r²SCAN-D4": 79.9, "LC-ωPBE-D3(BJ)": 88.5, "ωB97M-V in C-PCM": 88.2}, {"member": "Si(OH)₃–NHSiH₃", "note": "Associative.", "ωB97M-V": 80.9, "PBE0-D3(BJ)": 76.3, "r²SCAN-D4": 68.7, "LC-ωPBE-D3(BJ)": 79.0, "ωB97M-V in C-PCM": 89.5}, {"member": "Si(OH)₃–N(SiH₃)₂", "note": "Associative.", "ωB97M-V": 83.1, "PBE0-D3(BJ)": 76.4, "r²SCAN-D4": 69.1, "LC-ωPBE-D3(BJ)": 79.5, "ωB97M-V in C-PCM": 85.3}], "agreement": {"margin": 4.0, "all methods": {"on_each_member's_sign": {"agree": 3, "disagree": 0}, "on_each_pair's_order": {"agree": 0, "disagree": 0, "too_close_to_tell": 3}}, "PBE0-D3(BJ) against ωB97M-V": {"on_each_member's_sign": {"agree": 3, "disagree": 0}, "on_each_pair's_order": {"agree": 1, "disagree": 0, "too_close_to_tell": 2}, "mean_difference": -3.87, "mean_absolute_difference_as_percent_of_the_mean_size": 4.6, "mean_absolute_difference_in_changes_between_members_as_percent_of_their_mean_size": null}, "r²SCAN-D4 against ωB97M-V": {"on_each_member's_sign": {"agree": 3, "disagree": 0}, "on_each_pair's_order": {"agree": 1, "disagree": 0, "too_close_to_tell": 2}, "mean_difference": -11.0, "mean_absolute_difference_as_percent_of_the_mean_size": 13.2, "mean_absolute_difference_in_changes_between_members_as_percent_of_their_mean_size": null}, "LC-ωPBE-D3(BJ) against ωB97M-V": {"on_each_member's_sign": {"agree": 3, "disagree": 0}, "on_each_pair's_order": {"agree": 1, "disagree": 0, "too_close_to_tell": 2}, "mean_difference": -1.23, "mean_absolute_difference_as_percent_of_the_mean_size": 2.9, "mean_absolute_difference_in_changes_between_members_as_percent_of_their_mean_size": null}, "ωB97M-V in C-PCM against ωB97M-V": {"on_each_member's_sign": {"agree": 3, "disagree": 0}, "on_each_pair's_order": {"agree": 0, "disagree": 0, "too_close_to_tell": 3}, "mean_difference": 4.1, "mean_absolute_difference_as_percent_of_the_mean_size": 4.9, "mean_absolute_difference_in_changes_between_members_as_percent_of_their_mean_size": null}}}, {"quantity": "the path's highest free energy above the separate reactants at 25 °C, in kJ/mol", "methods_and_checks": ["Each cluster is a free molecule, whose name gives the bond that breaks after a dash, or as atoms 1 and 2 of its SMILES, and one step's rate isn't a film's etch rate. The functionals' values are def2-TZVPD single points by PySCF 2.15.1, in SMD water unless another continuum is named, on B3LYP-D4's structures, which a learned potential proposed, and with B3LYP-D4's vibrations. Any CCSD(T) is Psi4 1.11's DLPNO, with MP2's correction to the basis limit and ωB97M-V's solvation. The separate reactants are the cluster alone, and the etchant with its waters, each at 1 mol/L but for water, which is pure. Every method's barrier is along the path whose top is the lowest found by ωB97M-V, though it may start from a minimum beside that path, and every method's highest free energy is on that same path, which needn't be the lowest by the other methods. These calculations missed their check against measurements. ωB97M-V's barriers are 13 kJ/mol (17%) off on average for molecules in water, and order 49 of 53 clearly different pairs rightly, but its differences are about as far off as the measured ones are large. Against films' etch rates it's 27 kJ/mol (30%) off for Si, Ge and their compounds, and 44 (54%) too low for metals' oxides. It orders only 24 of 35 clear pairs of films rightly, and wrongly makes nitride faster than silica in dilute HF, and Ge slower than Si in H₂O₂."], "members": [{"member": "Si(OH)₃–OSiH₃", "ωB97M-V": 86.7, "PBE0-D3(BJ)": 86.4, "r²SCAN-D4": 79.9, "LC-ωPBE-D3(BJ)": 88.5, "ωB97M-V in C-PCM": 88.2}, {"member": "Si(OH)₃–NHSiH₃", "ωB97M-V": 80.9, "PBE0-D3(BJ)": 76.3, "r²SCAN-D4": 68.7, "LC-ωPBE-D3(BJ)": 79.0, "ωB97M-V in C-PCM": 89.5}, {"member": "Si(OH)₃–N(SiH₃)₂", "ωB97M-V": 83.1, "PBE0-D3(BJ)": 76.4, "r²SCAN-D4": 69.1, "LC-ωPBE-D3(BJ)": 79.5, "ωB97M-V in C-PCM": 85.3}], "agreement": {"margin": 4.0, "all methods": {"on_each_member's_sign": {"agree": 3, "disagree": 0}, "on_each_pair's_order": {"agree": 0, "disagree": 0, "too_close_to_tell": 3}}, "PBE0-D3(BJ) against ωB97M-V": {"on_each_member's_sign": {"agree": 3, "disagree": 0}, "on_each_pair's_order": {"agree": 1, "disagree": 0, "too_close_to_tell": 2}, "mean_difference": -3.87, "mean_absolute_difference_as_percent_of_the_mean_size": 4.6, "mean_absolute_difference_in_changes_between_members_as_percent_of_their_mean_size": null}, "r²SCAN-D4 against ωB97M-V": {"on_each_member's_sign": {"agree": 3, "disagree": 0}, "on_each_pair's_order": {"agree": 1, "disagree": 0, "too_close_to_tell": 2}, "mean_difference": -11.0, "mean_absolute_difference_as_percent_of_the_mean_size": 13.2, "mean_absolute_difference_in_changes_between_members_as_percent_of_their_mean_size": null}, "LC-ωPBE-D3(BJ) against ωB97M-V": {"on_each_member's_sign": {"agree": 3, "disagree": 0}, "on_each_pair's_order": {"agree": 1, "disagree": 0, "too_close_to_tell": 2}, "mean_difference": -1.23, "mean_absolute_difference_as_percent_of_the_mean_size": 2.9, "mean_absolute_difference_in_changes_between_members_as_percent_of_their_mean_size": null}, "ωB97M-V in C-PCM against ωB97M-V": {"on_each_member's_sign": {"agree": 3, "disagree": 0}, "on_each_pair's_order": {"agree": 0, "disagree": 0, "too_close_to_tell": 3}, "mean_difference": 4.1, "mean_absolute_difference_as_percent_of_the_mean_size": 4.9, "mean_absolute_difference_in_changes_between_members_as_percent_of_their_mean_size": null}}}, {"quantity": "the free energy of the whole reaction with the neutral reagent, between separate molecules with no explicit water at 25 °C, in kJ/mol", "methods_and_checks": ["Each cluster is a free molecule, whose name gives the bond that breaks after a dash, or as atoms 1 and 2 of its SMILES, and one step's rate isn't a film's etch rate. The functionals' values are def2-TZVPD single points by PySCF 2.15.1, in SMD water unless another continuum is named, on B3LYP-D4's structures, which a learned potential proposed, and with B3LYP-D4's vibrations. Any CCSD(T) is Psi4 1.11's DLPNO, with MP2's correction to the basis limit and ωB97M-V's solvation. The separate reactants are the cluster alone, and the etchant with its waters, each at 1 mol/L but for water, which is pure.", "Against eight measured equilibria, ωB97M-V's net reactions are 28 kJ/mol (109%) too favourable for the four in which HF replaces a borate's OH, and 6 (47%) off on average for the rest."], "members": [{"member": "Si(OH)₃–OSiH₃", "ωB97M-V": 18.7, "PBE0-D3(BJ)": 20.6, "r²SCAN-D4": 17.8, "LC-ωPBE-D3(BJ)": 22.3, "CCSD(T)": 19.9, "ωB97M-V in C-PCM": 22.3}, {"member": "Si(OH)₃–NHSiH₃", "ωB97M-V": -23.4, "PBE0-D3(BJ)": -19.6, "r²SCAN-D4": -26.5, "LC-ωPBE-D3(BJ)": -17.9, "CCSD(T)": -23.5, "ωB97M-V in C-PCM": -24.6}, {"member": "Si(OH)₃–N(SiH₃)₂", "ωB97M-V": -25.7, "PBE0-D3(BJ)": -21.7, "r²SCAN-D4": -29.2, "LC-ωPBE-D3(BJ)": -18.5, "CCSD(T)": -26.5, "ωB97M-V in C-PCM": -25.2}], "agreement": {"margin": 4.0, "all methods": {"on_each_member's_sign": {"agree": 3, "disagree": 0}, "on_each_pair's_order": {"agree": 2, "disagree": 0, "too_close_to_tell": 1}}, "PBE0-D3(BJ) against ωB97M-V": {"on_each_member's_sign": {"agree": 3, "disagree": 0}, "on_each_pair's_order": {"agree": 2, "disagree": 0, "too_close_to_tell": 1}, "mean_difference": 3.23, "mean_absolute_difference_as_percent_of_the_mean_size": 14.3, "mean_absolute_difference_in_changes_between_members_as_percent_of_their_mean_size": 4.7}, "r²SCAN-D4 against ωB97M-V": {"on_each_member's_sign": {"agree": 3, "disagree": 0}, "on_each_pair's_order": {"agree": 2, "disagree": 0, "too_close_to_tell": 1}, "mean_difference": -2.5, "mean_absolute_difference_as_percent_of_the_mean_size": 11.1, "mean_absolute_difference_in_changes_between_members_as_percent_of_their_mean_size": 5.9}, "LC-ωPBE-D3(BJ) against ωB97M-V": {"on_each_member's_sign": {"agree": 3, "disagree": 0}, "on_each_pair's_order": {"agree": 2, "disagree": 0, "too_close_to_tell": 1}, "mean_difference": 5.43, "mean_absolute_difference_as_percent_of_the_mean_size": 24.0, "mean_absolute_difference_in_changes_between_members_as_percent_of_their_mean_size": 8.1}, "CCSD(T) against ωB97M-V": {"on_each_member's_sign": {"agree": 3, "disagree": 0}, "on_each_pair's_order": {"agree": 2, "disagree": 0, "too_close_to_tell": 1}, "mean_difference": 0.1, "mean_absolute_difference_as_percent_of_the_mean_size": 3.1, "mean_absolute_difference_in_changes_between_members_as_percent_of_their_mean_size": 4.5}, "ωB97M-V in C-PCM against ωB97M-V": {"on_each_member's_sign": {"agree": 3, "disagree": 0}, "on_each_pair's_order": {"agree": 2, "disagree": 0, "too_close_to_tell": 1}, "mean_difference": 0.967, "mean_absolute_difference_as_percent_of_the_mean_size": 7.8, "mean_absolute_difference_in_changes_between_members_as_percent_of_their_mean_size": 10.8}}}]}